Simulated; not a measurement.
{"formula": "Sc5Ir2Ga5", "space_group": "Immm", "property": "plasma frequency and Fermi velocity", "method": {"name": "r²SCAN", "program": "The DFT code and BoltzTraP2 26.3.1", "known_error": "In our tests on 28 metals, its plasma frequencies missed the measured ones by 13% in the median and were mostly too high, most of all in the magnets Fe and FeSn, at 1.7 and 2.6 times the measured."}, "notes": ["BoltzTraP2 interpolated the bands from 1066 irreducible k-points. The sums over the Fermi surface are at 300 K, without spin–orbit coupling. The plasma frequency is Drude's, unscreened. All electrons are taken to have one mean free path λ, which isn't calculated. Correlations that make electrons heavier are left out."], "values": {"plasma_frequency_eV": 2.33, "rms_fermi_velocity_1e5_m_per_s": 2.49, "resistivity_times_mean_free_path_1e-16_ohm_m2": 25.3, "lowest_plasma_frequency_eV": 2.07, "highest_plasma_frequency_eV": 2.58, "resistivity_times_mean_free_path_along_best_axis_1e-16_ohm_m2": 21.7, "resistivity_times_mean_free_path_along_worst_axis_1e-16_ohm_m2": 33.4}, "structure": {"cell": {"a": 4.406, "b": 8.71, "c": 11.279}, "sites": [["Sc", "2a", 0, 0, 0], ["Sc", "8l", 0, 0.3125, 0.1475], ["Ir", "4j", 0.5, 0, 0.1568], ["Ga", "2c", 0.5, 0.5, 0], ["Ga", "4h", 0, 0.2901, 0.5], ["Ga", "4i", 0, 0, 0.2605]], "relaxed_in": "r²SCAN", "starting_structure": "a calculated one from the Alexandria database"}, "ground_state": {"method": "r²SCAN", "program": "dft", "energy_above_hull_meV_per_atom": 36, "magnetic_order": "none"}, "notes_on_the_results": {"notes": ["The plasma frequency is 2.58 eV along b, 2.31 along a and 2.07 along c, with a root mean square of 2.33. On their own k-mesh, these sums have 0.61 states per eV and atom at the Fermi level.", "The resistivity times λ is 21.7 × 10⁻¹⁶ Ω m² along b, 23.4 along a and 33.4 along c, with a harmonic mean of 25.3."]}, "run_times": {"this_property": ["r²SCAN single point with band energies, 7 runs (12 atoms, 288 k-points): from 12 s (bands at 77 k-points) to 41 s (bands at 1,066 k-points) on 16 vCPUs (AMD EPYC), summing to 2.9 min.", "BoltzTraP2, band interpolation and Boltzmann transport, 4 runs (12 atoms): from 3 s (6 bands, 77 irreducible k-points) to 8 s (7 bands, 1,066 irreducible k-points) on 4 vCPUs (AMD EPYC), summing to 18 s.", "Together these used 47 vCPU-minutes."]}}